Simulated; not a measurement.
{"fragment": "NH3", "formula": "H3N", "covered_by": "acac*, 4 in the cell, or 2.3 a nm²", "abbreviations": {"acac": "acetylacetonate, C5H7O2"}, "face": "Mo(110)", "about": "Part of a network of reactions for the thermal atomic layer deposition of Mo on itself. The slab was cut from the crystal at rev-vdW-DF2's lattice (a = 3.149 Å), and is 6.7 Å thick, with its lowest 50% of atoms held. In rev-vdW-DF2's tests of this slab with Cl, CO and an adatom, a finer k-mesh than the energies' moved an energy of adsorption by up to 0.03 eV (1.5%), a wider cell (where the site was the same) by 0.02 eV (0.8%), and more held layers by 0.02 eV (0.9%), where the percentages are of those energies' mean size. ", "method": "Plane-wave PAW DFT in our DFT code. rev-vdW-DF2 made the structures and vibrations, from starts that learned potentials proposed, and r²SCAN+rVV10, optB88-vdW and RPBE are single points on those structures. optB88-vdW is close kin to rev-vdW-DF2, so their agreement shows little. RPBE has no dispersion, so it binds large fragments too weakly, to the slab and to each other. A star marks what is adsorbed. Energies are electronic, with no zero-point energy unless they say so. PET-MAD ran with D3 dispersion. The slab is Mo100, with its lowest 50 atoms held, in a cell of 1.75 nm² by 25 Å, with a dipole correction. Its k-mesh is 2×2 shifted for structures and 3×3 for energies, which are extrapolated from a Gaussian smearing of 0.2 eV. Each energy had a search for lower electronic states. rev-vdW-DF2's also tested for a magnet, and the other methods have spin only where it found one. In a bond or a structure the slab's atoms are marked (s) and the layer's (l), and z is from the slab's highest atom under the layer alone. Atoms count as bonded within 1.22 times the sum of their covalent radii plus 0.1 Å, and hollows of different stacking aren't told apart. Wavenumbers are with the slab held still, so by the reduced mass the stretch of a bond to one of its atoms is too low, by up to about half where that atom is much the lighter. The layer is held still too, so the stretch of a heavy atom's bond to one of its light atoms can be several times too low. The layer's copies are spectators, and whatever the equation names is added to them. Every structure has that same count, which stay whole on the slab but are arranged anew, and its energy is taken against the layer alone, as its own search arranged it, which needn't be the lowest way. What is added can squeeze the spectators into the rest of a small cell, which can cost more than on a wide face at this coverage. Only a metal atom that is added, bare or in a complex, may bond to spectators, and not if one of its ligands is their like. Any other bond to one counts as another species, and so as another step. Whether such a layer would form, or last at a process's temperature, isn't tested here.", "the_layer_alone_in_rev-vdW-DF2": {"copies_by_their_bonds": {"C to 1 Mo (×2); C to 2 Mo; O to 2 Mo (×2)": 3, "C to 2 Mo (×3); O to 2 Mo; O to 3 Mo": 1}}, "known_errors": ["Against 9 binding energies of H, O and small molecules on Ru, Rh and Ir, derived from measurements, the mean absolute error was 0.33 eV (29% of the mean size) in rev-vdW-DF2, 0.49 (43%) in r²SCAN+rVV10, 0.33 (29%) in optB88-vdW and 0.29 (25%) in RPBE. In rev-vdW-DF2, all of them were too strong. RPBE's error is mostly that of NH₃ and two alkanes, which it binds too weakly or not at all. In rev-vdW-DF2, 7 differences between them of over 0.2 eV (0.61 on average) were 25% off, and 100% had the right sign. So rev-vdW-DF2 missed our pass mark (0.2 eV and 25%, with differences under 50% off and 85% right in sign). Trends between faces are barely tested. No measured case had a halogen, a precursor or a large ligand, or was on Mo or a compound.", "That check is of clean faces. Among spectators only two values were checked, water's binding among O on Ru and CO's barrier to burning among O on Rh (with 0.44 of a layer, against the measured 0.5), and the mean absolute error was 0.18 eV (20% of the mean size) in rev-vdW-DF2, 0.33 (37%) in r²SCAN+rVV10, 0.18 (21%) in optB88-vdW and 0.27 (30%) in RPBE. These are too few for a pass.", "A lower arrangement may exist. A fragment that is no step's reactant has seldom had such a start.", "Of 161 random states and tops on covered faces, a search twice as long from another seed found one lower by over 0.1 eV for 29 (18%), by 1.12 eV at most, and only a higher one for 25. It found one for 1 of the 2 that had none.", "In 14 random cases with no spin in the narrower cells, VASP's r²SCAN+rVV10 gave the saddles' heights over their two ends within 0.008 eV of this program's on average (1.0% of their mean size), and 0.04 eV at worst."], "search": "The learned potential PET-MAD relaxed 69 starts, and then 32 changes to the lowest. Another learned potential relaxed the lowest again. DFT relaxed 4 of the proposed structures.", "reaction": "NH3(g) → NH3*", "its_energy_eV": {"covered": {"rev-vdW-DF2": -1.06, "r²SCAN+rVV10": -1.05, "optB88-vdW": -1.14, "RPBE": -0.41, "range": "0.73 eV, 80% of their mean size (0.09 eV without RPBE)", "signs": "agree"}, "clean": {"rev-vdW-DF2": -1.12, "r²SCAN+rVV10": -1.21, "optB88-vdW": -1.12, "RPBE": -0.67}}, "rise_from_the_clean_face_eV": {"rev-vdW-DF2": 0.06, "r²SCAN+rVV10": 0.16, "optB88-vdW": -0.02, "RPBE": 0.26, "range": "0.28 eV, 224% of their mean size (0.18 eV without RPBE)", "signs": "too near zero to tell"}, "in_rev-vdW-DF2": {"bonded": "N to 1 Mo", "bonded_on_the_clean_face": "N to 1 Mo", "bonds_to_the_slab_Å": {"N1–Mo(s)": [2.29]}, "own_bonds_Å": {"N1–H2": 1.03, "N1–H3": 1.03, "N1–H4": 1.02}, "bader_charge_e": 0.09, "bader_charges_e": {"N1": -1.1, "H2": 0.42, "H3": 0.4, "H4": 0.37}, "work_function_eV": {"the_layer_alone": 3.74, "with_it": 3.59}, "wavenumbers_cm-1": "123 177 264 334 581 663 1148 1580 1591 3240 3358 3426", "to_the_nearest_spectators_Å": ["H2–O(l) 2.01", "H3–O(l) 2.26", "H4–H(l) 2.83"], "structure_Å": "N1 0.00 0.00 2.22; H2 -0.84 -0.52 2.51; H3 0.85 -0.52 2.50; H4 0.01 0.91 2.69; Mo(s) -0.14 0.25 -0.05; O(l) -2.49 -1.22 1.61; O(l) 2.86 -1.03 1.61; H(l) -1.84 3.04 2.64"}, "notes": ["Some of the clean face's values are from a cell of another width."], "run_times": ["a search for a fragment's layers with the learned potential PET-MAD (212 atoms): 4,289 s on 16 vCPUs (AMD EPYC).", "anneals by molecular dynamics, and relaxations with a learned potential, and not DFT (156 atoms): 136 s on one shared H100.", "relaxations with a learned potential, and not DFT, 2 runs (156 to 160 atoms): 1 to 3 s each on one shared H100.", "rev-vdW-DF2 relaxation of a slab in our DFT code, 8 runs (156 to 160 atoms): 269 to 811 s each on 16 vCPUs (AMD EPYC).", "a run of our DFT code that needed more memory, 3 runs (156 to 160 atoms): 304 to 412 s each on 16 vCPUs (AMD EPYC).", "rev-vdW-DF2 single point on a slab in our DFT code, with a search for lower electronic states, 3 runs (156 to 160 atoms): 426 to 490 s each on 32 vCPUs (AMD EPYC, Intel Xeon).", "a search for a fragment's poses with the learned potential PET-MAD (104 atoms): 131 s on 16 vCPUs (Intel Xeon).", "a search for a fragment's poses among spectators with the learned potential PET-MAD (160 atoms): 687 s on 16 vCPUs (AMD EPYC).", "r²SCAN+rVV10 single point on a slab in our DFT code, with a search for lower electronic states, 2 runs (156 to 160 atoms): 313 to 420 s each on 16 vCPUs (AMD EPYC).", "optB88-vdW single point on a slab in our DFT code, with a search for lower electronic states, 2 runs (156 to 160 atoms): 118 to 179 s each on 16 vCPUs (AMD EPYC, Intel Xeon).", "RPBE single point on a slab in our DFT code, with a search for lower electronic states, 2 runs (156 to 160 atoms): 149 to 228 s each on 16 vCPUs (AMD EPYC, Intel Xeon).", "rev-vdW-DF2 single point on a slab in our DFT code, with a search for lower electronic states (156 atoms): 78 s on 16 vCPUs (AMD EPYC).", "rev-vdW-DF2 force constants of an adsorbate by finite differences in our DFT code (160 atoms): 899 s on 16 vCPUs (AMD EPYC)."]}